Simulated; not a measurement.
{"formula": "BaCu2Ge3O9·H2O", "space_group": "Cmcm", "property": "electric field gradients and quadrupole couplings", "method": {"name": "r²SCAN+U (U = 3 eV on Cu)", "program": "dft", "known_error": "In our tests on 74 crystals, none a known magnet or with a U, 83 quadrupole couplings lay typically 10% from the measured ones, but small ones can be far off, and in four salts with nearly degenerate d orbitals Fe's Mössbauer splittings were mostly 1.6 to 3 times too large."}, "notes": ["The gradients are for atoms at rest. Vzz is the tensor's principal value of largest size. A coupling is the size of eQVzz/h, for the isotope's tabulated quadrupole moment Q (Stone, IAEA, INDC(NDS)-0833, 2021). A site's number counts its element's sites in the structure's order.", "The gradients are those of the magnetic state, whose order, uneven filling of the orbitals or slight distortion can give a site a gradient or an asymmetry that the structure's symmetry forbids. Where it makes a site's atoms differ, the largest is given. An NQR line leaves out the hyperfine field of that order, which would split it.", "Our tests had no ²H. Where water or a CH₃, NH₃ or NH₄ group turns, a measured coupling is an average, and can be far smaller.", "The remaining notes are on the crystal's structure and ground state.", "In our tests on ten oxides and oxychlorides of divalent Cu, the gap in r²SCAN with a U missed measured ones by 0.4 eV on average, and was from 1.0 too narrow to 0.4 too wide.", "r²SCAN+U can choose the wrong magnetic order, or give one to a crystal that really has none."], "caution": "Some of these results are doubtful; see the notes after them.", "structure": {"cell": {"a": 5.599, "b": 10.968, "c": 13.639}, "sites": [["Ba", "4c", 0, 0.1688, 0.25], ["Cu", "8d", 0.25, 0.25, 0], ["Ge", "4a", 0, 0, 0], ["Ge", "8f", 0, 0.4723, 0.1228], ["O", "4c", 0, 0.4489, 0.25], ["O", "4c", 0, 0.7594, 0.25], ["O", "8f", 0, 0.1521, 0.5569], ["O", "8f", 0, 0.3194, 0.0851], ["O", "16h", 0.2421, 0.0547, 0.0928], ["H", "8f", 0, 0.1896, 0.6905]], "relaxed_in": "r²SCAN+U (U = 3 eV on Cu)", "starting_structure": "a calculated one from the Materials Project"}, "values": {"sites": {"Ba": {"Vzz_1e21_V_per_m2": -11.9, "asymmetry": 0.22, "isotope": "137Ba", "quadrupole_coupling_size_MHz": 68.1, "highest_NQR_line_MHz": 34.3}, "Cu": {"Vzz_1e21_V_per_m2": -12.7, "asymmetry": 0.13, "Vzz_axis": "at 90° to its shortest bond (to O)", "isotope": "63Cu", "quadrupole_coupling_size_MHz": 67.4, "highest_NQR_line_MHz": 33.8}, "Ge1": {"Vzz_1e21_V_per_m2": -11.4, "asymmetry": 0.12, "isotope": "73Ge", "quadrupole_coupling_size_MHz": 54.0, "highest_NQR_line_MHz": 8.99}, "Ge2": {"Vzz_1e21_V_per_m2": 5.77, "asymmetry": 0.14, "isotope": "73Ge", "quadrupole_coupling_size_MHz": 27.3, "highest_NQR_line_MHz": 4.55}, "O1": {"Vzz_1e21_V_per_m2": 12.7, "asymmetry": 0.11, "isotope": "17O", "quadrupole_coupling_size_MHz": 7.83, "highest_NQR_line_MHz": 2.34}, "O2": {"Vzz_1e21_V_per_m2": -12.4, "asymmetry": 0.98, "isotope": "17O", "quadrupole_coupling_size_MHz": 7.65, "highest_NQR_line_MHz": 2.03}, "O3": {"Vzz_1e21_V_per_m2": 6.54, "asymmetry": 0.37, "isotope": "17O", "quadrupole_coupling_size_MHz": 4.05, "highest_NQR_line_MHz": 1.18}, "O4": {"Vzz_1e21_V_per_m2": 8.82, "asymmetry": 0.38, "isotope": "17O", "quadrupole_coupling_size_MHz": 5.46, "highest_NQR_line_MHz": 1.6}, "O5": {"Vzz_1e21_V_per_m2": 10.4, "asymmetry": 0.62, "isotope": "17O", "quadrupole_coupling_size_MHz": 6.44, "highest_NQR_line_MHz": 1.81}, "H": {"Vzz_1e21_V_per_m2": 3.27, "asymmetry": 0.1, "isotope": "2H", "quadrupole_coupling_size_MHz": 0.226, "highest_NQR_line_MHz": 0.175}}}, "ground_state": {"method": "r²SCAN+U", "program": "dft", "energy_above_hull_meV_per_atom": 0, "magnetic_order": "ferromagnetic", "kind_of_order_is_decided_in_this_method": false}, "notes_on_the_results": {"notes": ["Among the atoms of Cu, Vzz lies along 4 different directions.", "By Löwdin's projections, Cu's d orbitals hold 9.28 electrons, and dxy + dx²−y² − (dxz + dyz)/2 − dz² is −0.64, with z along the axis of Vzz. These counts move charge from anions to cations, so they compare only between sites with like neighbours, and to about 0.03 electron. A positive imbalance makes Vzz more positive, but uneven p orbitals, which aren't counted, often outweigh it.", "Where the asymmetry is near 1, Vzz's sign and axis say little.", "The remaining notes are on the crystal's structure and ground state.", "The magnetic order is undecided, since the lowest states are too close to rank with confidence.", "The electrons with a U may settle in several states, and this is the lowest that a search found in this cell."]}, "run_times": {"this_property": ["r²SCAN+U single point with electric field gradients (36 atoms, 120 k-points, spin-polarised): 72 s on 16 vCPUs (AMD EPYC).", "r²SCAN+U single point (36 atoms, 120 k-points, spin-polarised): 78 s on 16 vCPUs (AMD EPYC).", "Together these used 40 vCPU-minutes."]}}